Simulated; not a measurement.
{"formula": "LaFeO3", "space_group": "Pnma", "property": "relaxed structure and ground state", "method": {"name": "BEEF-vdW", "program": "VASP 6.6.1", "in_general": "The crystal is relaxed with density functional theory in VASP, a plane-wave PAW code, using BEEF-vdW, a nonlocal van der Waals functional that was trained on molecules, solids and surfaces, with spin. DFT starts from a learned potential's guess (PET-MAD or PET-OMat) where that lies near the starting structure, and from the starting structure too where the guess goes far. A few collinear magnetic orders are tried wherever a moment survives, and the relaxation keeps the starting symmetry unless such an order lowers it. All this is at 0 K, for perfectly ordered crystals, without zero-point energy, spin–orbit coupling or a Hubbard U. VASP gives the energies, forces and stresses, and our own optimiser moves the atoms and the cell, with the stress corrected for the finite cutoff."}, "values": {"volume_Å3_per_atom": 12.58, "density_g_per_cm3": 6.41, "formation_energy_eV_per_atom": -2.468, "band_gap_eV": 0.93, "least_direct_gap_eV": 0.93, "magnetic_order": "antiferromagnetic", "net_spin_moment_μB_per_formula_unit": 0.0, "largest_atomic_spin_moment_μB": 3.64}, "structure": {"cell": {"a": 5.676, "b": 7.934, "c": 5.587}, "sites": [["La", "4c", 0.0413, 0.25, 0.4917], ["Fe", "4a", 0, 0, 0], ["O", "4c", 0.4796, 0.25, 0.5802], ["O", "8d", 0.2085, 0.5426, 0.7096]], "relaxed_in": "BEEF-vdW", "starting_structure": "a measured one from the Crystallography Open Database", "before_relaxation": {"space_group": "Pnma", "cell": {"a": 5.565, "b": 7.852, "c": 5.555}, "sites": [["La", "4c", 0.0289, 0.25, 0.4933], ["Fe", "4a", 0, 0, 0], ["O", "4c", 0.486, 0.25, 0.5741], ["O", "8d", 0.2173, 0.5394, 0.7182]]}}, "measured": ["Measured at 275 K: a = 5.565 Å, b = 7.852 Å and c = 5.555 Å (Dixon et al., Journal of Solid State Chemistry, 2015; COD 1561805). The relaxed volume is 3.6% larger. In the measured cell, the relaxed fractional coordinates put every atom within 0.08 Å of its measured place."], "notes_on_the_results": {"notes": ["Relaxed LaFeO₃: space group Pnma, 20 atoms in the primitive cell, 12.58 Å³ per atom, 6.41 g/cm³", "Neighbours: La has 8 O at 2.42 to 2.79 Å [2 more O at 3.21 to 3.23 Å]. Fe has 6 O (4 at 2.04 and 2 at 2.06 Å) [FeO₆ octahedron]. O1 has 2 Fe at 2.04 Å (154° apart) and 2 La at 2.42 and 2.54 Å. O2 has 2 Fe at 2.04 and 2.06 Å (153° apart) and 3 La (1 at 2.45, 1 at 2.69 and 1 at 2.79 Å). The shortest La–Fe distance is 3.27 Å, La–La 3.92 Å and Fe–Fe 3.97 Å.", "Formation energy: −2.468 eV per atom, from double hcp La (space group P6_3/mmc), ferromagnetic bcc Fe (space group Im-3m) and O₂ molecules.", "Magnetism: antiferromagnetic, with no net moment. Spins are opposed in all of the Fe–Fe pairs at 3.97 Å and in all at 3.98 Å. The spins form alternating (110) layers, 2.3 Å apart. The pairs that O bridges at over 140° are Fe–O–Fe at 3.97 Å (154°) and 3.98 Å (153°), all opposed. The moments within atomic spheres, whose radii are about 0.4 of each atom's shortest bond and so grow with it, are Fe ±3.64 μB.", "This is the lowest state found from 18 collinear starts. On the structure relaxed from parallel spins, rougher runs with fewer k-points give the states these energies in meV per Fe, by the share of Fe–Fe pairs that are opposed: this order (all at 3.96 Å, none at 5.58 Å and none at 5.59 Å), −227; 5/6 at 3.96 Å, none at 5.58 Å and half at 5.59 Å, −179; 2/3 at 3.96 Å, none at 5.58 Å and half at 5.59 Å, −129; 2/3 at 3.96 Å, all at 5.58 Å and half at 5.59 Å, −125; parallel, 0. With each relaxed and with the full k-points, this state lies 243 meV per Fe below parallel spins. The list leaves out further states, from −124 up. In the list, the state at 0 is a metal.", "Band gap (BEEF-vdW): 0.93 eV, direct, at the zone-boundary point k = (0, 0.5, 0.5). Here k is in the reciprocal axes of the conventional cell."]}, "run_times": {"this_calculation": ["VASP, BEEF-vdW single point, 23 runs: from 1.9 min (20 atoms, 72 k-points, light settings) to 3.5 h (40 atoms, 32 k-points, spin-polarised, light settings) on 32 vCPUs, summing to 11 h.", "The learned potential PET-OMat, finite-difference Hessian to precondition DFT's relaxation, 3 runs (20 atoms): 8 to 13 s each on 4 vCPUs (Intel Xeon), summing to 33 s.", "VASP, BEEF-vdW relaxation, 3 runs (20 atoms, spin-polarised): from 12 min (36 k-points, 4 steps) to 25 min (200 k-points, 3 steps) on 32 vCPUs, summing to 54 min.", "VASP, BEEF-vdW single point with band energies (20 atoms, 90 k-points, bands at 193 k-points, spin-polarised): 54 min on 32 vCPUs (AMD EPYC).", "Together these used 403 vCPU-hours."]}}